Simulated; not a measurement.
{"formula": "Sn2O(SO4)", "space_group": "P-42_1c", "property": "refractive index and optical absorption", "method": {"name": "r²SCAN by independent particles, moved to HSE06's gap, without excitons, local fields, phonons or spin–orbit coupling", "program": "dft", "known_error": "In our tests on 54 crystals with direct gaps over 1.2 eV, it missed the refractive index measured below the gap by 3% on average, while Abbe numbers were about a quarter too high, and absorption near the edge was often only half the measured."}, "notes": ["The remaining notes are on the crystal's structure and ground state.", "The gap in r²SCAN is typically 20 to 30% too narrow, by our tests."], "caution": "The crystal's structure or ground state is in some doubt; see the notes after the results.", "structure": {"cell": {"a": 10.979, "c": 8.974}, "sites": [["Sn", "8e", 0.005, 0.1618, 0.1337], ["Sn", "8e", 0.0154, 0.2896, 0.757], ["S", "8e", 0.2072, 0.7925, 0.5078], ["O", "8e", 0.0169, 0.1266, 0.8881], ["O", "8e", 0.102, 0.8322, 0.5989], ["O", "8e", 0.1521, 0.321, 0.438], ["O", "8e", 0.1583, 0.7151, 0.0055], ["O", "8e", 0.1653, 0.1871, 0.65]], "relaxed_in": "r²SCAN", "starting_structure": "a calculated one from the Materials Project"}, "values": {"refractive_index_at_long_wavelengths": 1.89, "electronic_permittivity": 3.59, "refractive_index_at_589_nm": 1.95, "refractive_index_at_589_nm_by_polarisation": {"across c": 1.95, "along c": 1.94}, "birefringence_at_long_wavelengths": 0.008, "birefringence_at_589_nm": 0.011, "abbe_number": 25, "onset_of_direct_absorption_at_1_per_μm_eV": 4.67, "onset_above_band_gap_eV": 0.09, "onset_of_direct_absorption_at_10_per_μm_eV": 4.81, "direct_absorption_at_589_nm_per_μm": 0, "efficiency_of_an_ideal_solar_cell_0.5_μm_thick_by_direct_absorption_percent": 0.0}, "ground_state": {"method": "r²SCAN", "program": "dft", "energy_above_hull_meV_per_atom": 164, "magnetic_order": "none"}, "notes_on_the_results": {"notes": ["Every transition is moved up by 0.64 eV, which makes the least direct gap 4.59 eV, as in HSE06. That is also its band gap.", "The transition across r²SCAN's least direct gap, at Γ, is weak: its Kane energy 2|p|²/m is 0.01 eV, as a mean over polarisations (0.02 across c and 0.00 along c). That is summed over the 2 transitions within about 0.03 eV of the lowest. The first transition at that point whose mean Kane energy is 1 eV or more lies 0.17 eV higher.", "The polarisations' onsets lie close together: their spread, from where one reaches 1 per μm to where all do, is 0.07 eV.", "Up to 12 eV, the mean ε₂, smoothed by 0.1 eV, has peaks of 5.5 at 6.8 eV and 2.5 at 11.1 eV.", "The onsets share the error of HSE06's gap. In our tests on crystals other than halides to which it gave 4 to 6 eV, HSE06 missed 14 measured band gaps by 0.4 eV on average, nearly always too narrow, and 28 edges of absorption by as much, either way.", "The remaining notes are on the crystal's structure and ground state.", "Learned potentials relaxed some other structures of this formula and put them higher, and DFT didn't calculate them, so one may still be lower."]}, "run_times": {"this_property": ["HSE06 single point with band energies (64 atoms, 4 k-points, bands at 3 k-points): 44 s on 32 vCPUs (Intel Xeon).", "r²SCAN single point with independent-particle optics (64 atoms, 16 k-points, 473 bands, k·p interpolation between the k-points): 92 s on 16 vCPUs (AMD EPYC).", "r²SCAN single point with independent-particle optics (64 atoms, 16 k-points, 1 k-point for the optics, 119 empty bands): 60 s on 16 vCPUs (AMD EPYC).", "Together these used 64 vCPU-minutes."]}}